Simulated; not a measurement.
{"formula": "Y2Zn2Ga", "space_group": "Cmmm", "property": "orbital make-up of the electronic states", "method": {"name": "r²SCAN, with Löwdin's projections of the states", "program": "our DFT code", "known_error": "In our tests on 61 crystals, our DFT code and VASP agreed within 0.05 eV on a centre and 1 point on a share nine times in ten, but another choice of orbitals often changes a share by 10 to 60% of itself, and typically moves a centre by 0.1 eV, or by 0.3 for an early metal's d and 0.7 for a metal's p."}, "notes": ["Our DFT code projects the states on free atoms' orbitals, made orthogonal by Löwdin's method, and our own script averages over energy, so counts and shares are approximate.", "A shell's centre is the mean energy of the middle 80% of its filled states, over all its element's atoms, and its marks are the means around their 10% and 90% points. Its count includes its share of the bonds, so a formally empty shell has one too.", "In our tests against measurement (in arXiv:1505.05245 and arXiv:2007.11150), r²SCAN put the d states of Zn and Cd 1.6 to 3.2 eV too high.", "Energies are from the Fermi level, and states are counted down to −17 eV. A shell may have gaps between its marks, so its centre is a mean and needn't be a level. Weight in a distant band can pull a mark far out, and the centre too.", "Densities of states are of both spins, and are converged to about 5%, except beside narrow peaks and in dips. Those at the Fermi level are averaged over about 0.1 eV, so beside a steep edge they take in its tail.", "The rest of the states lies in shells that aren't named, such as most elements' outer s, or in no orbital, as between the atoms. Most metals' empty p shells aren't projected on, so their neighbours' counts and shares take in part of that weight.", "The d shell of Y is wide enough to take in part of the neighbours' states, so its weight in the filled states and at the Fermi level can be too high."], "values": {"filled_shells": {"Y 4d": {"electrons_per_atom": 2.4, "centre_eV": -1.9, "lower_mark_eV": -5.8, "upper_mark_eV": -0.2}, "Zn 3d": {"electrons_per_atom": 9.9, "centre_eV": -7.4, "lower_mark_eV": -7.8, "upper_mark_eV": -7.0}, "Ga 4s": {"electrons_per_atom": 1.3, "centre_eV": -6.21, "lower_mark_eV": -7.8, "upper_mark_eV": -3.1}, "Ga 4p": {"electrons_per_atom": 2.6, "centre_eV": -1.94, "lower_mark_eV": -5.0, "upper_mark_eV": -0.5}}, "states_at_the_fermi_level_per_eV_per_atom": 0.74, "mean_states_per_eV_per_atom_in_ranges_from_the_fermi_level": {"−1.5 to 0 eV": 0.63, "−0.3 to 0 eV": 0.73, "0 to 0.3 eV": 0.72, "0 to 1.5 eV": 0.49}, "shares_at_the_fermi_level_percent": {"Y 4d": 67, "Ga 4p": 13, "Zn 3d": 1, "Ga 4s": 1, "the rest": 18}, "states_at_the_fermi_level_per_eV_per_atom_of_its_element": {"Y 4d": 1.24, "Zn 3d": 0.019, "Ga 4s": 0.023, "Ga 4p": 0.47}}, "structure": {"cell": {"a": 4.326, "b": 13.639, "c": 3.555}, "sites": [["Y", "4i", 0, 0.1197, 0], ["Zn", "4j", 0, 0.2985, 0.5], ["Ga", "2c", 0.5, 0, 0.5]], "relaxed_in": "r²SCAN", "starting_structure": "a calculated one from the Alexandria database"}, "ground_state": {"method": "r²SCAN", "program": "our DFT code", "energy_above_hull_meV_per_atom": 95, "magnetic_order": "none"}, "notes_on_the_results": {"notes": ["Within 1.5 eV of the Fermi level the density of states, per eV and atom and averaged over about 0.1 eV, is highest (0.75) at −0.15 eV. It stays above half of that from −2.28 to +0.68 eV, which reaches beyond those 1.5 eV. Within 1.5 eV of the Fermi level it is lowest (0.21) at +0.90 eV."]}, "run_times": {"this_property": ["Our DFT code, r²SCAN single point with density of states (5 atoms, 810 k-points, 4,864-point k-mesh for the density of states): 35 s on 16 vCPUs (Intel Xeon)."]}}